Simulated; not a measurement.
{"material": "amorphous Hf₅₇Si₃₅Ta₈ oxide", "family": "amorphous high-κ oxides", "design": {"base": "Hf", "second": "Si", "second_percent": 35, "third": "Ta", "third_percent": 8, "fourth": null, "fourth_percent": 0, "nitrogen": 0}, "nominal_atomic_percent": {"Hf": 18.75, "O": 67.11, "Si": 11.51, "Ta": 2.63}, "method": "One cell of this glass, which learned potentials quenched from the melt and DFT then relaxed. One cell's values scatter about the glass's. Springs kept the hot anions from pairing. So fast a quench leaves more disorder than a real glass has, and the composition may really crystallise or unmix. VASP then calculated the cells in r²SCAN+rVV10 at one k-point, without spin. A cell counts as relaxed if no force is over 0.15 eV/Å. A learned potential proposes how the ions follow a strain or a field, and directions in which it slides are pinned. That can leave one cell's modulus a fifth too high. The moduli are Voigt's averages, an upper bound. Neighbours are counted within 1.32 times the cation's usual distance to its three nearest anions, and their means are over the cations. The mean bond length averages each kind of bond's median. The formation energy is from the elements' crystals and molecules, whose runs had their own cutoff and k-meshes, with no correction. The electrons' responses are plain r²SCAN's. The spectrum is of independent electrons on a finer mesh, with the empty bands raised by HSE06's shift. Tauc's line is fitted where α is 30,000 to 200,000 per cm, and no gap is given where it ends well below the cells' lowest transitions. The index is at 633 nm, from ε∞ in a finite field, with that spectrum's dispersion.", "check_against_measurements": {"summary": "Against measurements on dense films and bulk glasses of oxides and oxynitrides, this method's mean error, and its root-mean-square error in a change, were: density 1% low and 5% (45 cases); Young's modulus 18% low and 21% (29 cases); index 1% high and 3% (34 cases); dielectric constant κ 3% low and 37% (76 cases); Tauc gap 13% low and 23% (31 cases, and 1 with no value). Over amorphous materials of all sorts, they were 1% high and 2% for 50 bond lengths, and 1% high and 13% for 53 coordination numbers. No formation energy or thermal conductivity was compared.", "properties": {"density": {"bar": "met", "least_change_taken_as_resolved": "12%"}, "Young's modulus": {"bar": "missed, with an error in a change of 21% (23% among films), against a bar of 11% and 64% for predicting no change", "least_change_taken_as_resolved": "26%"}, "refractive index": {"bar": "missed, with an error in a change of 4.1% among films, against a bar of 3.5% and 19% for predicting no change", "least_change_taken_as_resolved": "7%"}, "dielectric constant κ": {"bar": "missed, with an error in a change of 37% (45% among films), against a bar of 15% and 90% for predicting no change", "least_change_taken_as_resolved": "57%"}, "Tauc gap": {"bar": "missed, with an error in a change of 23%, against a bar of 9% and 39% for predicting no change", "least_change_taken_as_resolved": "26%"}, "mean bond length": {"bar": "missed, with an error in a change of 2.7% among films, against a bar of 2% and 22% for predicting no change", "least_change_taken_as_resolved": "4%"}, "mean coordination number": {"bar": "missed, with an error in a change of 13% (15% among films), against a bar of 10% and 69% for predicting no change", "least_change_taken_as_resolved": "17%"}}}, "atoms_in_the_cell": {"Hf": 19, "O": 67, "Si": 12, "Ta": 2}, "density_g_per_cm3": 6.664, "youngs_modulus_gpa": 101.405, "mean_coordination": 5.303, "mean_bond_length_angstrom": 1.958, "formation_energy_ev_per_atom": -3.381, "static_dielectric_constant": 13.363, "refractive_index": 1.881, "tauc_gap_ev": 5.34, "bulk_modulus_gpa": 81.897, "shear_modulus_gpa": 39.194, "electronic_dielectric_constant": 3.45, "hse06_gap_between_levels_at_gamma_ev": 4.654, "failures": [], "structure_from_the_learned_potential": {"cubic_cell_side_angstrom": 10.887, "positions_angstrom": {"Hf": [[9.509, 2.202, 9.144], [2.003, 8.085, 8.429], [6.211, 1.535, 6.624], [2.723, 5.169, 2.446], [5.022, 4.085, 4.954], [7.733, 10.837, 3.197], [1.012, 2.796, 4.892], [1.595, 8.579, 3.582], [0.712, 10.478, 6.601], [5.27, 7.463, 3.098], [3.018, 2.421, 7.482], [0.921, 4.892, 9.227], [3.28, 2.989, 10.514], [1.882, 5.576, 5.693], [9.084, 4.628, 4.209], [4.099, 9.72, 5.275], [3.455, 1.589, 2.722], [0.123, 1.183, 1.755], [5.889, 4.762, 8.434]], "O": [[0.84, 5.226, 1.846], [6.782, 7.044, 1.844], [10.638, 8.316, 4.269], [4.859, 5.611, 3.597], [0.243, 8.488, 7.263], [0.445, 6.981, 9.763], [9.247, 8.47, 8.998], [9.469, 0.228, 2.442], [9.028, 5.035, 1.921], [10.412, 3.019, 2.238], [5.448, 10.641, 6.356], [6.147, 5.611, 10.255], [3.222, 7.493, 9.841], [5.067, 2.761, 3.348], [1.516, 2.813, 9.114], [3.947, 0.412, 4.185], [1.961, 1.455, 0.512], [4.583, 8.832, 0.646], [0.215, 4.753, 4.789], [3.235, 1.192, 9.145], [1.833, 3.779, 6.586], [3.974, 6.557, 1.517], [7.866, 1.901, 10.138], [2.728, 4.029, 4.223], [2.412, 4.832, 10.452], [1.969, 7.972, 1.272], [8.797, 6.491, 10.645], [10.541, 1.185, 10.635], [6.168, 10.854, 10.729], [8.739, 6.527, 4.166], [9.86, 2.504, 4.995], [9.89, 0.013, 5.713], [0.975, 10.031, 2.114], [8.442, 1.722, 7.268], [8.771, 8.159, 6.256], [5.758, 6.554, 7.601], [10.221, 8.515, 0.643], [6.161, 3.805, 6.584], [1.996, 9.613, 5.241], [8.585, 4.67, 6.082], [3.55, 8.1, 6.952], [3.256, 3.433, 1.644], [2.092, 6.656, 3.96], [10.847, 0.754, 8.267], [1.338, 9.708, 10.327], [2.064, 10.138, 8.094], [8.036, 9.039, 3.98], [3.705, 8.721, 3.431], [5.351, 7.85, 5.196], [6.582, 4.123, 1.49], [6.18, 9.789, 2.346], [9.685, 6.249, 7.809], [4.351, 2.339, 6.01], [5.239, 2.512, 10.733], [1.489, 1.6, 3.321], [7.158, 3.812, 3.982], [3.969, 5.638, 6.029], [5.942, 1.468, 8.508], [7.882, 4.335, 8.629], [4.09, 3.773, 8.583], [7.103, 1.624, 2.242], [10.413, 4.122, 10.628], [4.14, 0.374, 1.403], [7.595, 1.059, 4.996], [1.651, 1.346, 6.182], [1.647, 6.185, 7.622], [10.274, 3.811, 8.031]], "Si": [[6.295, 1.474, 10.097], [4.72, 7.042, 6.495], [10.426, 4.392, 1.355], [9.646, 7.851, 7.543], [6.546, 3.038, 2.658], [9.868, 7.582, 10.231], [9.025, 4.778, 7.584], [9.069, 8.028, 4.634], [9.018, 1.349, 5.782], [5.301, 10.229, 1.053], [3.454, 7.709, 0.502], [0.83, 9.074, 0.819]], "Ta": [[1.423, 0.674, 9.605], [7.364, 5.697, 0.768]]}}, "structure_relaxed_by_dft": {"cubic_cell_side_angstrom": 10.876, "positions_angstrom": {"Hf": [[9.502, 2.216, 9.146], [1.998, 8.083, 8.43], [6.214, 1.542, 6.614], [2.726, 5.169, 2.457], [5.02, 4.091, 4.937], [7.722, 10.816, 3.19], [1.019, 2.8, 4.904], [1.59, 8.574, 3.581], [0.706, 10.474, 6.598], [5.277, 7.477, 3.089], [3.034, 2.426, 7.47], [0.919, 4.882, 9.193], [3.274, 2.988, 10.511], [1.893, 5.584, 5.692], [9.09, 4.605, 4.192], [4.088, 9.708, 5.278], [3.447, 1.585, 2.707], [0.128, 1.188, 1.756], [5.887, 4.744, 8.42]], "O": [[0.842, 5.213, 1.834], [6.781, 7.049, 1.831], [10.62, 8.318, 4.276], [4.867, 5.62, 3.593], [0.24, 8.489, 7.27], [0.444, 6.974, 9.751], [9.228, 8.466, 8.999], [9.463, 0.225, 2.442], [9.014, 5.037, 1.915], [10.383, 3.02, 2.248], [5.414, 10.645, 6.378], [6.116, 5.604, 10.238], [3.215, 7.461, 9.825], [5.047, 2.76, 3.332], [1.512, 2.798, 9.1], [3.931, 0.408, 4.173], [1.959, 1.448, 0.526], [4.572, 8.809, 0.646], [0.227, 4.747, 4.784], [3.238, 1.204, 9.14], [1.849, 3.789, 6.592], [3.976, 6.535, 1.518], [7.865, 1.902, 10.146], [2.741, 4.037, 4.238], [2.399, 4.826, 10.431], [1.97, 7.954, 1.273], [8.789, 6.463, 10.614], [10.539, 1.196, 10.625], [6.155, 10.835, 10.699], [8.735, 6.508, 4.164], [9.854, 2.502, 4.99], [9.878, 0.009, 5.696], [0.982, 10.028, 2.112], [8.434, 1.727, 7.259], [8.751, 8.154, 6.255], [5.777, 6.545, 7.594], [10.21, 8.495, 0.66], [6.156, 3.805, 6.573], [1.993, 9.593, 5.25], [8.575, 4.657, 6.066], [3.544, 8.089, 6.95], [3.242, 3.433, 1.648], [2.087, 6.652, 3.953], [10.827, 0.751, 8.261], [1.334, 9.689, 10.313], [2.067, 10.143, 8.088], [7.999, 9.018, 3.981], [3.694, 8.71, 3.429], [5.357, 7.859, 5.194], [6.573, 4.117, 1.489], [6.168, 9.771, 2.337], [9.682, 6.241, 7.798], [4.353, 2.34, 5.991], [5.232, 2.511, 10.74], [1.485, 1.622, 3.319], [7.159, 3.787, 3.974], [3.979, 5.643, 6.021], [5.94, 1.523, 8.502], [7.889, 4.31, 8.629], [4.086, 3.777, 8.585], [7.073, 1.6, 2.227], [10.396, 4.102, 10.604], [4.127, 0.365, 1.392], [7.581, 1.054, 4.982], [1.655, 1.348, 6.186], [1.651, 6.188, 7.617], [10.277, 3.802, 7.999]], "Si": [[6.294, 1.478, 10.093], [4.732, 7.045, 6.495], [10.41, 4.387, 1.346], [9.628, 7.848, 7.542], [6.531, 3.022, 2.651], [9.854, 7.571, 10.228], [9.019, 4.769, 7.566], [9.048, 8.014, 4.633], [9.004, 1.347, 5.771], [5.291, 10.211, 1.039], [3.451, 7.677, 0.498], [0.832, 9.058, 0.822]], "Ta": [[1.427, 0.674, 9.585], [7.346, 5.69, 0.759]]}}, "run_times": ["melt and quench on the learned potential PET-MAD-S 1.6 (with VASP's single points, to correct its pressure), 6 runs (97 to 101 atoms): 4,766 to 6,353 s each on 4 vCPUs (AMD EPYC, Intel Xeon).", "r²SCAN+rVV10 relaxation in VASP, 6 runs (97 to 101 atoms): 282 to 1,496 s each on 16 vCPUs (AMD EPYC, Intel Xeon).", "r²SCAN response to a field in VASP, 4 runs (97 to 101 atoms): 2,161 to 2,427 s each on 16 vCPUs (AMD EPYC).", "r²SCAN response to a field in VASP (again, by damped steps, as the Born charges had missed their sum rule) (100 atoms): 2,814 s on 16 vCPUs (Intel Xeon).", "r²SCAN+rVV10 force constants in VASP, 4 runs (97 to 101 atoms): 531 to 1,106 s each on 16 vCPUs (AMD EPYC, Intel Xeon).", "r²SCAN+rVV10 elastic constants in VASP, 6 runs (97 to 101 atoms): 953 to 1,765 s each on 16 vCPUs (AMD EPYC, Intel Xeon).", "HSE06 levels in VASP, 4 runs (97 to 101 atoms): 152 to 253 s each on 16 vCPUs (AMD EPYC).", "r²SCAN optical spectrum in VASP, 4 runs (97 to 101 atoms): 473 to 924 s each on 16 vCPUs (AMD EPYC, Intel Xeon)."]}